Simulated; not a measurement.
{"formula": "CsHSi2O5", "space_group": "Pnma", "property": "band gap", "method": {"name": "HSE06, without phonons or spin–orbit coupling, but for the values that name the coupling", "program": "dft"}, "notes": ["Coordinates of k are in the reciprocal axes of the conventional cell."], "structure": {"cell": {"a": 4.984, "b": 8.84, "c": 12.866}, "sites": [["Cs", "4c", 0.0721, 0.25, 0.4436], ["H", "4a", 0, 0, 0], ["Si", "8d", 0.027, 0.5701, 0.1818], ["O", "4c", 0.4508, 0.25, 0.6556], ["O", "8d", 0.1036, 0.027, 0.0822], ["O", "8d", 0.221, 0.532, 0.2808]], "relaxed_in": "r²SCAN", "starting_structure": "a calculated one from the Materials Project"}, "values": {"band_gap_eV": 6.6, "gap_type": "indirect, but nearly direct", "valence_top_at": "zone-boundary point k = (0, 0.5, 0)", "conduction_bottom_at": "Γ", "least_direct_gap_eV": 6.61, "least_direct_gap_at": "Γ", "band_gap_with_spin_orbit_eV": 6.6}, "ground_state": {"method": "r²SCAN", "program": "dft", "energy_above_hull_meV_per_atom": 0, "band_gap_eV": 5.53, "magnetic_order": "none"}, "notes_on_the_results": {"notes": ["Spin–orbit coupling doesn't change the gap in r²SCAN on this structure, and so is taken not to change HSE06's."], "on_the_method": {"known_error": "In our tests on 19 crystals other than halides to which it gave over 6 eV, HSE06 missed the measured gap, mostly an edge of absorption, by 0.65 eV on average, and was usually too narrow."}}, "run_times": {"this_property": ["HSE06 single point with band energies (36 atoms, 18 k-points, bands at 7 k-points): 32 s on 32 vCPUs (AMD EPYC).", "r²SCAN+SOC single point with band energies (36 atoms, 24 k-points, with a search for the band edges over many further k-points): 36 s on 16 vCPUs (AMD EPYC).", "Together these used 27 vCPU-minutes.", "Of these, the runs added for a study of the band edges with spin–orbit coupling (methods run: r²SCAN+SOC) used 9.6 vCPU-minutes.", "A calculation may also rest on runs that weren't added for it."]}}